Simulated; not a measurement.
{"formula": "Ru3IrO8", "space_group": "Immm", "property": "phonon-limited electrical resistivity", "method": {"name": "An attempt at harmonic phonons and their coupling to each spin's electrons by linear response in PBEsol, without spin–orbit coupling", "program": "dft", "known_error": "It leaves out magnons and disorder of the spins, and in our tests it gave 0.24 to 0.79 times the measured resistivities of seven magnets that are ordered at 300 K, and Fe's current a polarisation of 21%, against 77% measured in a film (arXiv:2412.20531)."}, "notes": ["It's in PBEsol since the DFT code's linear response in r²SCAN doesn't take magnets.", "The remaining notes are on the crystal's structure and ground state.", "Without a U, r²SCAN can turn an insulating oxide or halide with moments into a metal.", "The magnetic orders were compared without spin–orbit coupling, which is strong on Ru, and can change which is lowest.", "r²SCAN can give a metal moments that are too large, or that the real one lacks, and can choose the wrong order."], "structure": {"cell": {"a": 6.259, "b": 6.347, "c": 6.341}, "sites": [["Ru", "2a", 0, 0, 0], ["Ru", "4f", 0.2507, 0.5, 0], ["Ir", "2b", 0, 0.5, 0.5], ["O", "4i", 0, 0, 0.3058], ["O", "4j", 0.5, 0, 0.3061], ["O", "8n", 0.2496, 0.1941, 0]], "relaxed_in": "r²SCAN", "starting_structure": "an ordered model of a disordered alloy, made by putting other elements into a structure from the Materials Project or the Crystallography Open Database and relaxing it with the learned potential PET-OMat"}, "values": {"resistivity_300K_microohm_cm": null}, "ground_state": {"method": "r²SCAN", "program": "dft", "energy_above_hull_meV_per_atom": 0, "magnetic_order": "ferrimagnetic"}, "notes_on_the_results": {"notes": ["No value is given. PBEsol loses its moments, so the response would be of another state than the ground state's. Either state may be the real one."]}, "run_times": {"this_property": ["PBEsol single point, 2 runs (12 atoms): 7 s (72 k-points, spin-polarised) and 13 s (9×9×9 k-mesh) on 4 vCPUs (AMD EPYC).", "PBEsol single point (12 atoms, 9×9×9 k-mesh, spin-polarised): 11 s on 16 vCPUs (AMD EPYC).", "PBEsol relaxation (12 atoms, 288 k-points, 5 steps): 14 s on 4 vCPUs (AMD EPYC).", "Together these used 5.2 vCPU-minutes."]}}